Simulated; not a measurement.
{"material": "amorphous Ga₄₃Sn₂₆In₂₅W₆ oxide", "nominal_atomic_percent": {"Ga": 15.81, "In": 9.19, "O": 63.24, "Sn": 9.56, "W": 2.21}, "how_its_cells_were_made": "The learned potential PET-MAD-S 1.6 cooled 6 melts of about 102 atoms (starting temperature 3600 to 3800 K) at 79 to 83 K/ps, with its pressure corrected to DFT's, to 45% of their starting temperature, and then to 300 K in a few ps. VASP, in r²SCAN+rVV10 without spin, then relaxed each glass's atoms and volume at 0 K. Springs kept the hot anions from pairing. So fast a quench leaves more disorder than a real glass has, and the composition may really crystallise or unmix.", "cell": "Number 5 of 6. One cell's values scatter about the glass's.", "atoms_in_the_cell": {"Ga": 17, "In": 9, "O": 65, "Sn": 10, "W": 2}, "structure": {"method": "A learned potential's quench, last relaxed in r²SCAN+rVV10 by our DFT code.", "cubic_cell_side_angstrom": 10.787, "positions_angstrom": {"Ga": [[7.14, 9.91, 2.66], [2.59, 7.86, 4.36], [8.7, 7.37, 4.36], [2.83, 6.46, 6.99], [9.38, 2.73, 1.97], [8.51, 6.71, 1.12], [0.43, 6.69, 2.54], [3.63, 9.22, 6.68], [6.4, 6.26, 9.65], [10.7, 9.66, 3.36], [6.07, 9.15, 8.98], [9.36, 8.43, 8.97], [9.0, 5.61, 7.03], [9.24, 9.64, 0.85], [8.68, 4.57, 4.04], [4.66, 1.38, 8.22], [0.5, 4.23, 7.92]], "In": [[4.28, 8.33, 1.1], [1.04, 4.64, 4.58], [6.29, 3.99, 1.16], [8.87, 3.82, 9.82], [4.57, 3.91, 5.65], [8.24, 9.83, 6.26], [1.45, 2.38, 10.6], [3.65, 1.05, 2.2], [1.04, 6.29, 10.25]], "O": [[3.97, 7.39, 5.76], [3.12, 4.1, 4.17], [9.2, 1.13, 2.8], [8.2, 5.78, 5.4], [10.32, 6.36, 1.02], [0.58, 0.31, 4.29], [5.61, 7.86, 10.23], [9.39, 10.67, 10.02], [5.31, 4.84, 10.05], [7.08, 6.48, 7.97], [6.62, 0.55, 6.5], [10.19, 9.64, 7.66], [8.29, 4.1, 7.82], [2.46, 4.52, 10.78], [7.14, 8.12, 5.28], [4.85, 9.72, 5.21], [10.21, 2.91, 0.38], [0.27, 8.26, 9.81], [2.1, 9.31, 5.49], [7.67, 5.47, 0.01], [2.08, 2.39, 1.8], [1.56, 6.61, 5.54], [1.67, 5.4, 2.61], [7.71, 6.52, 2.83], [2.06, 5.24, 8.28], [1.14, 8.24, 3.18], [2.24, 8.08, 7.76], [10.37, 5.16, 9.24], [10.28, 3.52, 3.52], [3.83, 7.58, 3.07], [5.7, 2.81, 7.6], [4.64, 2.85, 1.7], [7.38, 10.63, 4.34], [3.05, 2.67, 6.6], [10.59, 4.69, 6.35], [1.27, 0.39, 9.79], [5.7, 5.61, 4.91], [9.33, 0.98, 6.39], [5.59, 2.31, 4.89], [8.95, 8.96, 2.71], [5.53, 0.31, 2.9], [0.46, 2.58, 8.66], [9.83, 7.21, 7.52], [4.95, 5.47, 1.93], [3.75, 0.3, 7.06], [7.98, 3.91, 2.41], [8.52, 1.7, 8.6], [7.55, 10.51, 0.98], [9.87, 8.74, 5.12], [5.75, 0.21, 9.36], [3.42, 0.91, 4.38], [5.1, 8.51, 7.61], [6.08, 8.45, 2.2], [4.37, 5.33, 7.34], [8.32, 2.99, 5.12], [7.39, 2.62, 0.04], [10.08, 6.12, 3.85], [8.52, 8.14, 10.71], [3.52, 2.35, 9.37], [0.95, 2.53, 5.35], [1.23, 0.46, 7.03], [7.76, 9.27, 8.3], [2.47, 7.69, 0.25], [0.18, 9.97, 1.45], [3.25, 10.18, 0.96]], "Sn": [[7.56, 0.8, 10.11], [10.47, 0.72, 8.38], [5.69, 6.77, 3.27], [5.91, 6.99, 6.44], [7.6, 2.39, 6.89], [0.55, 8.35, 6.57], [1.52, 9.49, 0.04], [3.18, 4.21, 2.09], [3.73, 4.29, 9.09], [9.93, 1.72, 4.58]], "W": [[2.22, 1.27, 5.8], [5.61, 0.48, 4.79]]}}, "density": {"method": "The volume that VASP's r²SCAN+rVV10 gave after the learned potential's quench.", "known_error": "It was 4% from the measured density (root mean square) in 45 oxide glasses and dense films.", "g_per_cm3": 6.37}, "thermal_conductivity": {"method": "Calculated by the harmonic theory of Allen and Feldman, in r²SCAN+rVV10 without spin, by our plane-wave PAW DFT code. That relaxed the cell's atoms again at its volume, to 0.003 eV/Å, and found its force constants by perturbation theory, at 500 eV and Γ. They were interpolated to 4×4×4 wavevectors, with the long-ranged forces of the Born charges. A mode's diffusivity sums its couplings to the others by the heat flux, and we gave that sum's delta function a Gaussian's standard deviation of 1 meV, which is four spacings of the lower half of the modes. The modes have Bose–Einstein statistics, and the structure is frozen at every temperature. Anharmonicity, the long free paths of sound waves, any electrons' heat and a film's interfaces are left out.", "known_error": "It usually reads low, and it failed its check on films. For about 55 bulk oxide glasses at room temperature, it gave a median 0.8 of the measured value, and 0.65 to 1.1 for eight in ten. About a quarter of those were measured as diffusivities, which we multiplied by our own heat capacities. For 19 oxide and nitride films the median was 0.8 too, but that range was 0.5 to 1.6, and it predicted the changes between one laboratory's films no better than assuming none. In–Zn and In–Ga–Zn oxides read 0.45 to 0.75, and no oxide of Hf or Zr could be checked. Other temperatures are nearly unchecked, and the cold values can be much lower still, as Si₃N₄'s was at 100 K.", "at_300_k_w_per_m_k": 0.867, "along_x_y_and_z_at_300_k_w_per_m_k": [0.878, 0.883, 0.841], "by_temperature_w_per_m_k": {"100 K": 0.471, "150 K": 0.628, "200 K": 0.737, "250 K": 0.814, "300 K": 0.867, "400 K": 0.933, "500 K": 0.969, "600 K": 0.991}}, "dielectric_response": {"method": "Perturbation theory in r²SCAN+rVV10 by our DFT code, on a shifted 2×2×2 mesh, with the ions' part from the harmonic modes at Γ. One soft mode can dominate that part in a cell.", "known_error": "These weren't themselves checked against measurements. In 356 oxide cells both constants were a median 2% above those of a method in VASP, whose static constant erred by about 25% against measured oxides. That one was 1.6 to 1.8 times too high for five of nine films with much La or Zr, and only 0.4 to 0.6 of the four highest measured constants, those of Nb₂O₅, SrTa₂O₆, LaLuO₃ and a bismuth borate.", "electronic_dielectric_constant": 4.17, "static_dielectric_constant": 16.2, "mean_born_charges_e": {"Ga": 3.05, "In": 3.45, "O": -2.08, "Sn": 4.07, "W": 5.74}}, "run_times": ["r²SCAN+rVV10 relaxation, perturbation theory with a field and Allen–Feldman sums in our DFT code (103 atoms): 676 s on 16 vCPUs (AMD EPYC)."]}